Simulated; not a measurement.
{"step": "Al(CH3)2Cl* → Al(CH3)2* + Cl*", "covered_by": "Cl*, 10 in the cell, or 8.6 a nm²", "face": "Al₃Sc(111)", "about": "Part of a network of reactions for the thermal atomic layer deposition of Al3Sc on itself. The slab was cut from the crystal at rev-vdW-DF2's lattice (a = 4.094 Å), and is 7.3 Å thick, with its lowest 50% of atoms held and Al and Sc outermost. In rev-vdW-DF2 it had the lowest surface energy of 9 endings of 5 low-index faces that aren't polar, each in its smallest cell, at chemical potentials midway between those of the film's equilibria with its two neighbouring solids. In rev-vdW-DF2's tests of this slab with Cl, CO and an adatom, a finer k-mesh than the energies' moved an energy of adsorption by up to 0.03 eV (2.3%), a wider cell (where the site was the same) by 0.04 eV (2.8%), and more held layers by 0.11 eV (7.6%), where the percentages are of those energies' mean size.", "method": "Plane-wave PAW DFT in our DFT code. rev-vdW-DF2 made the structures and vibrations, from starts that learned potentials proposed, and r²SCAN+rVV10, optB88-vdW and RPBE are single points on those structures. optB88-vdW is close kin to rev-vdW-DF2, so their agreement shows little. RPBE has no dispersion, so it binds large fragments too weakly, to the slab and to each other. A star marks what is adsorbed. Energies are electronic, with no zero-point energy unless they say so. PET-MAD ran with D3 dispersion. The slab is Al48Sc16, with its lowest 32 atoms held, in a cell of 1.16 nm² by 27.5 Å, with a dipole correction. Its k-mesh is 2×2 shifted for structures and 3×3 shifted for energies, which are extrapolated from a Gaussian smearing of 0.2 eV. Each energy had a search for lower electronic states. rev-vdW-DF2's also tested for a magnet, and the other methods have spin only where it found one. In a bond or a structure the slab's atoms are marked (s) and the layer's (l), and z is from the slab's highest atom under the layer alone. Atoms count as bonded within 1.22 times the sum of their covalent radii plus 0.1 Å, and hollows of different stacking aren't told apart. Wavenumbers are with the slab held still, so by the reduced mass the stretch of a bond to one of its atoms is too low, by up to about half where that atom is much the lighter. The layer is held still too, so the stretch of a heavy atom's bond to one of its light atoms can be several times too low. The layer's copies are spectators, and whatever the equation names is added to them. Every structure has that same count, which stay whole on the slab but are arranged anew, and its energy is taken against the layer alone, as its own search arranged it, which needn't be the lowest way. What is added can squeeze the spectators into the rest of a small cell, which can cost more than on a wide face at this coverage. Only a metal atom that is added, bare or in a complex, may bond to spectators, and not if one of its ligands is their like. Any other bond to one counts as another species, and so as another step. Whether such a layer would form, or last at a process's temperature, isn't tested here. Each reactant and product is at its lowest found, in a cell of its own with the whole layer. But Al(CH3)2Cl* was sought by landing the free molecule, so a lower form may lie behind a barrier. A path may pass through such a form, and the values still count from the given one.", "the_layer_alone_in_rev-vdW-DF2": {"copies_by_their_bonds": {"Cl to 1 Al and 1 Sc": 10}}, "search": "The learned potential PET-MAD began 36 scans and 80 guesses with the bonds half made, tried tops in 64 further arrangements of the spectators, and refined the lowest.", "known_errors": ["Against 15 barriers of small molecules on Ru, Rh, Ir and NiAl, derived from measurements (three are those of functionals that match molecular beams, one of them RPBE), the mean absolute error was 0.41 eV (46% of the mean size) in rev-vdW-DF2, 0.50 (55%) in r²SCAN+rVV10, 0.35 (39%) in optB88-vdW and 0.16 (18%) in RPBE. On average rev-vdW-DF2 put the 7 from the gas 0.56 eV (77%) too low, the 5 splittings on the surface 0.29 eV (31%) too low and the 3 recombinations 0.28 eV (22%) too high. In rev-vdW-DF2, 29 differences between them of over 0.2 eV (0.87 on average) were 58% off, and 86% had the right sign. So rev-vdW-DF2 missed our pass mark (0.2 eV and 25%, with differences under 50% off and 85% right in sign). RPBE met it. Trends between faces are barely tested. No measured case had a halogen, a precursor or a large ligand, or was on Mo or a silicide.", "In all 26 whole reactions that were checked against tabulated enthalpies (of metal halides, carbonyls and RuO₄), all four methods put the way from the gaseous precursor to the film too far uphill, by a mean 1.6 to 1.9 eV a molecule (47% to 57% of the mean size). Their spread doesn't show this error, and how it's shared among the steps is unknown.", "That check is of clean faces. Among spectators only two values were checked, water's binding among O on Ru and CO's barrier to burning among O on Rh (with 0.44 of a layer, against the measured 0.5), and the mean absolute error was 0.18 eV (20% of the mean size) in rev-vdW-DF2, 0.33 (37%) in r²SCAN+rVV10, 0.18 (21%) in optB88-vdW and 0.27 (30%) in RPBE. These are too few for a pass.", "A lower arrangement may exist. A fragment that is no step's reactant has seldom had such a start.", "Of 161 random states and tops on covered faces, a search twice as long from another seed found one lower by over 0.1 eV for 29 (18%), by 1.12 eV at most, and only a higher one for 25. It found one for 1 of the 2 that had none.", "In 14 random cases with no spin in the narrower cells, VASP's r²SCAN+rVV10 gave the saddles' heights over their two ends within 0.008 eV of this program's on average (1.0% of their mean size), and 0.04 eV at worst."], "outcome": "Its barrier is unknown, which doesn't show that the step is slow. The search with the potential found no path from these reactants to these products. That may mean that the layer leaves it no room or reacts with it, or only that the search failed.", "notes": ["Al(CH3)2* is bonded to a spectator, which the reactant and the top weren't allowed to be. So the two sides aren't alike, and no energy or rate is taken from the products.", "On the clean face's lowest proposed path DFT found no saddle, as it only falls towards the products, so there is no top to compare.", "Al(CH3)2Cl* is bound differently on the clean face (Al to 2 Al and 1 Sc; Cl to 1 Sc), so the two faces' values are of unlike states."], "doubts": ["Some of these results are doubtful; see the notes after them."], "notes_on_the_results": {"doubts": ["In rev-vdW-DF2 2 of 5 starts of Al(CH3)2Cl* didn't stay as they were. The lowest of those bonded to a spectator, or changed or pushed off one, 0.06 eV below the given state, which may be short-lived.", "In rev-vdW-DF2 2 of 5 starts of Al(CH3)2Cl* on the clean face didn't stay as they were. The lowest of those became Al(CH3)2* + Cl*, 0.12 eV below the given state, which may be short-lived."]}, "run_times": ["a search for a fragment's layers with the learned potential PET-MAD (80 atoms): 886 s on 16 vCPUs (AMD EPYC).", "anneals by molecular dynamics, and relaxations with a learned potential, and not DFT (74 atoms): 28 s on one shared H100.", "relaxations with a learned potential, and not DFT (74 atoms): 1 s on one shared H100.", "rev-vdW-DF2 relaxation of a slab in our DFT code, 4 runs (74 atoms): 23 to 51 s each on 16 vCPUs (AMD EPYC).", "rev-vdW-DF2 single point on a slab in our DFT code, with a search for lower electronic states (74 atoms): 143 s on 16 vCPUs (AMD EPYC).", "a search for a fragment's poses with the learned potential PET-MAD (74 atoms): 777 s on 16 vCPUs (AMD EPYC).", "a search for a step's saddles with the learned potential PET-MAD, 2 runs (74 to 84 atoms): 800 to 1,279 s each on 16 vCPUs (AMD EPYC).", "a search for a fragment's poses among spectators with the learned potential PET-MAD (84 atoms): 405 s on 16 vCPUs (Intel Xeon)."]}